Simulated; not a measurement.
{"formula": "Ba5P2OSe", "space_group": "Cmc2_1", "property": "electric field gradients and quadrupole couplings", "method": {"name": "r²SCAN+rVV10", "program": "dft", "known_error": "In our tests on 74 crystals, 83 quadrupole couplings of various elements lay typically 10% from the measured ones, and within 25% four times in five, though small ones can be far off."}, "notes": ["The gradients are for atoms at rest. Vzz is the tensor's principal value of largest size. A coupling is the size of eQVzz/h, for the isotope's tabulated quadrupole moment Q (Stone, IAEA, INDC(NDS)-0833, 2021). A site's number counts its element's sites in the structure's order."], "caution": "Some of these results are doubtful; see the notes after them.", "values": {"sites": {"Ba1": {"Vzz_1e21_V_per_m2": 8.08, "asymmetry": 0.09, "isotope": "137Ba", "quadrupole_coupling_size_MHz": 46.1, "highest_NQR_line_MHz": 23.1}, "Ba2": {"Vzz_1e21_V_per_m2": 12.5, "asymmetry": 0.2, "isotope": "137Ba", "quadrupole_coupling_size_MHz": 71.1, "highest_NQR_line_MHz": 35.8}, "Ba3": {"Vzz_1e21_V_per_m2": -4.62, "asymmetry": 0.06, "isotope": "137Ba", "quadrupole_coupling_size_MHz": 26.3, "highest_NQR_line_MHz": 13.2}, "Ba4": {"Vzz_1e21_V_per_m2": 8.45, "asymmetry": 0.58, "isotope": "137Ba", "quadrupole_coupling_size_MHz": 48.2, "highest_NQR_line_MHz": 25.4}, "Ba5": {"Vzz_1e21_V_per_m2": -13.8, "asymmetry": 0.1, "isotope": "137Ba", "quadrupole_coupling_size_MHz": 78.8, "highest_NQR_line_MHz": 39.5}, "P1": {"Vzz_1e21_V_per_m2": 1.81, "asymmetry": 0.0}, "P2": {"Vzz_1e21_V_per_m2": 0.64, "asymmetry": 0.7}, "O": {"Vzz_1e21_V_per_m2": 1.34, "asymmetry": 0.83, "Vzz_axis": "towards a neighbouring Ba", "isotope": "17O", "quadrupole_coupling_size_MHz": 0.827, "highest_NQR_line_MHz": 0.225}, "Se": {"Vzz_1e21_V_per_m2": -1.77, "asymmetry": 0.1}}}, "structure": {"cell": {"a": 4.667, "b": 18.431, "c": 13.383}, "sites": [["Ba", "4a", 0, 0.029, 0], ["Ba", "4a", 0, 0.1541, 0.2611], ["Ba", "4a", 0, 0.1522, 0.6201], ["Ba", "4a", 0, 0.2224, 0.9509], ["Ba", "4a", 0, 0.5003, 0.2384], ["P", "4a", 0, 0.3453, 0.5958], ["P", "4a", 0, 0.3982, 0.9458], ["O", "4a", 0, 0.0147, 0.6715], ["Se", "4a", 0, 0.328, 0.2917]], "relaxed_in": "r²SCAN+rVV10", "starting_structure": "a calculated one from the Alexandria database"}, "ground_state": {"method": "r²SCAN+rVV10", "program": "dft", "energy_above_hull_meV_per_atom": 43, "magnetic_order": "none"}, "notes_on_the_results": {"notes": ["By Löwdin's projections, O's p orbital along the axis of Vzz holds 1.64 electrons, and the two across it 1.65 each on average. These counts move charge from anions to cations, so they compare only between sites with like neighbours, and to about 0.03 electron. In our tests an imbalance of under 0.2 electron followed the gradient poorly.", "Where the asymmetry is near 1, Vzz's sign and axis say little.", "The remaining notes are on the crystal's structure and ground state.", "The crystal's relaxation moved far from the starting structure.", "At its size, the gap in r²SCAN+rVV10 is typically 20 to 40% too narrow, by our tests, and can be under half the real one."]}, "run_times": {"this_property": ["r²SCAN+rVV10 single point with electric field gradients (18 atoms, 80 k-points): 37 s on 16 vCPUs (AMD EPYC).", "r²SCAN+rVV10 single point (18 atoms, 80 k-points): 30 s on 16 vCPUs (AMD EPYC).", "Together these used 18 vCPU-minutes."]}}